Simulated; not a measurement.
{"formula": "Sr2CoCuN", "space_group": "P4/mmm", "property": "electric field gradients and quadrupole couplings", "method": {"name": "r²SCAN", "program": "dft", "known_error": "In our tests on 74 crystals, none a known magnet or with a U, 83 quadrupole couplings lay typically 10% from the measured ones, but small ones can be far off, and in four salts with nearly degenerate d orbitals Fe's Mössbauer splittings were mostly 1.6 to 3 times too large."}, "notes": ["The gradients are for atoms at rest. Vzz is the tensor's principal value of largest size. A coupling is the size of eQVzz/h, for the isotope's tabulated quadrupole moment Q (Stone, IAEA, INDC(NDS)-0833, 2021).", "The gradients are those of the magnetic state, whose order, uneven filling of the orbitals or slight distortion can give a site a gradient or an asymmetry that the structure's symmetry forbids. Where it makes a site's atoms differ, the largest is given. An NQR line leaves out the hyperfine field of that order, which would split it.", "The remaining notes are on the crystal's structure and ground state.", "r²SCAN can give a metal moments that are too large, or that the real one lacks, and can choose the wrong order.", "r²SCAN puts the magnetic metals Cr, Fe and Co too low in energy beside many of their compounds, so this crystal's energy above the hull may be too high."], "caution": "Some of these results are doubtful; see the notes after them.", "structure": {"cell": {"a": 5.358, "c": 3.553}, "sites": [["Sr", "2e", 0, 0.5, 0.5], ["Co", "1a", 0, 0, 0], ["Cu", "1c", 0.5, 0.5, 0], ["N", "1b", 0, 0, 0.5]], "relaxed_in": "r²SCAN", "starting_structure": "a calculated one from the Alexandria database"}, "values": {"sites": {"Sr": {"Vzz_1e21_V_per_m2": -12.5, "asymmetry": 0.28, "isotope": "87Sr", "quadrupole_coupling_size_MHz": 92.3, "highest_NQR_line_MHz": 15.3}, "Co": {"Vzz_1e21_V_per_m2": -0.04}, "Cu": {"Vzz_1e21_V_per_m2": -1.07, "asymmetry": 0.0, "Vzz_axis": "along c (towards a neighbouring Cu)", "isotope": "63Cu", "quadrupole_coupling_size_MHz": 5.69, "highest_NQR_line_MHz": 2.85}, "N": {"Vzz_1e21_V_per_m2": -2.56, "asymmetry": 0.0, "isotope": "14N", "quadrupole_coupling_size_MHz": 1.27, "highest_NQR_line_MHz": 0.949}}}, "ground_state": {"method": "r²SCAN", "program": "dft", "energy_above_hull_meV_per_atom": 105, "magnetic_order": "antiferromagnetic"}, "notes_on_the_results": {"notes": ["At Cu, a coarser mesh of k-points changes the gradient by 11%.", "By Löwdin's projections, Cu's d orbitals hold 9.81 electrons, and dxy + dx²−y² − (dxz + dyz)/2 − dz² is +0.01, with z along the axis of Vzz. These counts move charge from anions to cations, so they compare only between sites with like neighbours, and to about 0.03 electron. A positive imbalance makes Vzz more positive, but uneven p orbitals, which aren't counted, often outweigh it.", "At Sr, Co and N, a coarser mesh of k-points may change the gradient by up to a quarter, or by 0.04 × 10²¹ V/m² where it is small.", "At Co the asymmetry comes out as 0.00, and 59Co's coupling and highest NQR line as 0.364 and 0.078 MHz. Only Vzz is given as a value, and it shows only that the gradient is near zero, since in a metal so small a one may be mostly the k-mesh's noise."]}, "run_times": {"this_property": ["r²SCAN single point with electric field gradients, 2 runs (10 atoms, spin-polarised): 34 s (864 k-points) and 44 s (1,936 k-points) on 16 vCPUs (AMD EPYC).", "r²SCAN single point (10 atoms, 512 k-points, spin-polarised): 29 s on 16 vCPUs (AMD EPYC).", "Together these used 29 vCPU-minutes."]}}